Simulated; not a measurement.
{"formula": "C5H14Cl4N3Sb", "space_group": "P-1", "property": "Mössbauer parameters", "of": {"nucleus": "121Sb"}, "method": {"name": "r²SCAN+rVV10", "program": "dft", "known_error": "In our tests its isomer shifts missed 16 measured ones by 0.5 mm/s on average, and its quadrupole couplings missed 83 measured ones of various elements, three of them Sb's, by 10% in the median."}, "notes": ["The parameters are for atoms at rest. Velocities are for the γ ray of 37.13 keV. The coupling is eQVzz, for the ground level's tabulated quadrupole moment Q of −543 mb (Stone, IAEA, INDC(NDS)-0833, 2021).", "The isomer shift is against InSb, from the density at the nucleus by a straight line that is fitted to the measured shifts of 16 sites. In our tests that line put InSb itself at +0.47 mm/s, and not at zero. How well it ranks similar crystals hasn't been tested.", "Spin–orbit coupling is left out, which can move the gradients at and beside Sb. In our tests it moved some heavy elements' by next to nothing, and Bi's in Bi₂Se₃ by over half.", "The remaining notes are on the crystal's structure and ground state.", "In a crystal of molecules, the gap in r²SCAN+rVV10 was typically 35 to 45% narrower than by G₀W₀ in our tests.", "With spin–orbit coupling a gap in r²SCAN+rVV10 is usually too narrow, so it needn't be nearer the real one than the gap without."], "values": {"sites": {"Sb": {"isomer_shift_mm_per_s": -7.93, "quadrupole_coupling_mm_per_s": 7.66, "Vzz_1e21_V_per_m2": -17.5, "asymmetry": 0.12, "Vzz_axis": "at 32° to its shortest bond (to Cl)"}}}, "structure": {"cell": {"a": 7.745, "b": 8.792, "c": 10.295, "alpha": 100.89, "beta": 104.56, "gamma": 104.03}, "sites": [["N", "2i", 0.0299, 0.0819, 0.2673], ["N", "2i", 0.0912, 0.8738, 0.1299], ["N", "2i", 0.1813, 0.1756, 0.8048], ["H", "2i", 0.0302, 0.6432, 0.1688], ["H", "2i", 0.0657, 0.8662, 0.7099], ["H", "2i", 0.0749, 0.6474, 0.0069], ["H", "2i", 0.1639, 0.1538, 0.2966], ["H", "2i", 0.1708, 0.0627, 0.6025], ["H", "2i", 0.2367, 0.9287, 0.9925], ["H", "2i", 0.1915, 0.0974, 0.088], ["H", "2i", 0.2315, 0.3265, 1.0042], ["H", "2i", 0.2602, 0.725, 0.1674], ["H", "2i", 0.3561, 0.2454, 0.6894], ["H", "2i", 0.299, 0.4299, 0.8833], ["H", "2i", 0.3688, 1.0211, 0.1703], ["H", "2i", 0.3677, 0.0632, 0.7361], ["H", "2i", 0.4324, 0.3117, 0.9585], ["Sb", "2i", 0.3123, 0.5916, 0.5634], ["C", "2i", 0.0196, 0.0743, 0.802], ["C", "2i", 0.1134, 0.7121, 0.1166], ["C", "2i", 0.2304, 0.9874, 0.0938], ["C", "2i", 0.2737, 0.1332, 0.7025], ["C", "2i", 0.2908, 0.3196, 0.919], ["Cl", "2i", 0.0481, 0.6908, 0.4507], ["Cl", "2i", 0.3009, 0.7232, 0.7969], ["Cl", "2i", 0.3466, 0.4556, 0.2957], ["Cl", "2i", 0.4817, 0.1628, 0.4482]], "relaxed_in": "r²SCAN+rVV10", "starting_structure": "a measured one from the Crystallography Open Database"}, "ground_state": {"method": "r²SCAN+rVV10", "program": "dft", "energy_above_hull_meV_per_atom": 162, "magnetic_order": "none"}, "notes_on_the_results": {"notes": ["By Löwdin's projections, Sb's valence shell holds 1.90 s and 2.02 p electrons, of which the p orbital along the axis of Vzz holds 0.75 electrons, and the two across it 0.63 each on average. These counts move charge from anions to cations, so they compare only between sites with like neighbours, and to about 0.03 electron. In our tests an imbalance of under 0.2 electron followed the gradient poorly. In a few test crystals an s electron was worth about −19 mm/s of shift, and a p electron +1."]}, "run_times": {"this_property": ["r²SCAN+rVV10 single point with electric field gradients (54 atoms, 72 k-points): 15 s on 16 vCPUs (AMD EPYC).", "r²SCAN+rVV10 single point (54 atoms, 72 k-points): 54 s on 16 vCPUs (Intel Xeon).", "Together these used 18 vCPU-minutes."]}}